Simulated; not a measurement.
{"formula": "BiCrSe2", "space_group": "R-3m", "property": "relaxed structure and formation energy", "method": {"name": "r²SCAN+rVV10", "program": "dft", "known_error": "On compounds with a large volume per atom in our tests, it missed measured formation enthalpies by 0.06 eV per atom and volumes by 1.7% on average. Its competing phases and elements may have used one too. Put on one zero, their energies agreed within 0.13 meV per atom in nine of ten, but about one magnetic run in fifty ended in another state."}, "notes": ["A learned potential took the relaxation's first steps, and DFT finished it. No distortion of lower symmetry was looked for, except any that an order of spins or orbitals brings, so the crystal may be unstable against one.", "The hull is built from a list of measured and predicted phases of these elements, in the same method. Most of those were relaxed by a learned potential and then loosely by DFT, which in a few left the potential's cell as it was.", "In our tests the cohesive energies of 22 transition metals missed by 0.4 eV per atom on average, and a compound carries its elements' errors in proportion.", "Without spin–orbit coupling, which lowers free atoms of Tl, Pb, Bi and Po, the cohesive energy is too high.", "The states at the Fermi level are averaged over about 0.1 eV.", "Our list of phases has no other structure of this formula, so none was compared.", "Without a U, r²SCAN+rVV10 can turn an insulating sulfide or selenide with moments into a metal, as r²SCAN did GaV₄S₈ in our tests, though most such metals had no gap in HSE06 either.", "r²SCAN+rVV10 can give a metal moments that are too large, or that the real one lacks, and can choose the wrong order."], "caution": "Some of these results are doubtful; see the notes after them.", "structure": {"cell": {"a": 3.628, "c": 25.661}, "sites": [["Bi", "3a", 0, 0, 0], ["Cr", "3b", 0, 0, 0.5], ["Se", "6c", 0, 0, 0.113]], "relaxed_in": "r²SCAN+rVV10", "before_relaxation": {"source": "a calculated one from the Alexandria database", "space_group": "R-3m", "cell": {"a": 3.66, "c": 25.899}, "sites": [["Bi", "3a", 0, 0, 0], ["Cr", "3b", 0, 0, 0.5], ["Se", "6c", 0, 0, 0.1136]]}}, "values": {"formation_energy_eV_per_atom": -0.598, "energy_above_hull_meV_per_atom": 16, "cohesive_energy_eV_per_atom": 3.52, "band_gap_eV": 0.0, "states_at_fermi_level_per_eV_per_atom": 0.14, "unenhanced_sommerfeld_coefficient_mJ_per_K2_per_mol_of_atoms": 0.34, "density_g_per_cm3": 7.14, "volume_Å3_per_atom": 24.37, "magnetic_order": "antiferromagnetic", "kind_of_order_is_decided_in_this_method": false, "net_moment_μB_per_formula_unit": 0.0, "formation_energy_with_spin_orbit_eV_per_atom": -0.59, "band_gap_with_spin_orbit_eV": 0.0, "states_at_fermi_level_with_spin_orbit_per_eV_per_atom": null, "dimensions_of_bonding": 3, "is_polar": false, "nearest_neighbours_Å": {"Cr–Se": 2.51, "Bi–Se": 2.9}, "neighbours": {"Bi": "2 Se at 2.90 Å (180° apart)", "Cr": "6 Se at 2.51 Å [CrSe₆ octahedron]", "Se": "3 Cr at 2.51 Å and 1 Bi at 2.90 Å"}, "shortest_distances_of_other_pairs_Å": {"Bi–Bi": 3.63, "Cr–Cr": 3.63}, "lowest_mixture_of_other_formulas": [{"formula": "Cr2Se3", "space_group": "R-3", "share_of_atoms": 0.417, "formation_energy_eV_per_atom": -0.834, "structure_is_from": "the Materials Project"}, {"formula": "BiCrSe3", "space_group": "Pnma", "share_of_atoms": 0.417, "formation_energy_eV_per_atom": -0.639, "structure_is_by_analogy": true}, {"formula": "Bi", "share_of_atoms": 0.167}], "energy_above_that_mixture_meV_per_atom": 16}, "notes_on_the_results": {"notes": ["The values with spin–orbit coupling rest on a further run, with no atom moved and the spins started along c. All the others leave it out. Its states at the Fermi level have no value with spin–orbit coupling, since the further runs, on their own k-points, don't agree well enough with the ground state.", "Through its 6 Se, Cr shares edges with 6 Cr. That count leaves out Bi.", "The formation energy is relative to rhombohedral Bi, antiferromagnetic bcc Cr and trigonal Se.", "The relaxed crystal is itself among the listed phases, one from Alexandria.", "The magnetic order is undecided, since the lowest states are too close to rank with confidence."]}, "run_times": {"relaxation_and_ground_state": ["The learned potential PET-OMat, first guess at the structure, which DFT may not use (4 atoms): 7 s on 4 vCPUs (Intel Xeon).", "r²SCAN+rVV10 single point, 7 runs: from 9 s (4 atoms, 578 k-points, light settings) to 13 s (4 atoms, 800 k-points, spin-polarised, light settings) on 4 vCPUs (AMD EPYC), summing to 81 s.", "r²SCAN+rVV10 single point, 9 runs (spin-polarised): from 9 s (4 atoms, 1,600 k-points, light settings) to 43 s (16 atoms, 800 k-points) on 16 vCPUs, summing to 2.5 min.", "r²SCAN+rVV10 relaxation, 4 runs (spin-polarised): from 9 s (4 atoms, 400 k-points, 5 steps) to 45 s (16 atoms, 120 k-points, 5 steps) on 16 vCPUs (AMD EPYC), summing to 1.8 min.", "r²SCAN+rVV10 single point with band energies (8 atoms, 1,600 k-points, bands at 148 k-points, spin-polarised): 20 s on 16 vCPUs (AMD EPYC).", "r²SCAN+rVV10 single point with density of states (8 atoms, 121 k-points, 968-point k-mesh for the density of states, spin-polarised): 11 s on 16 vCPUs (AMD EPYC).", "r²SCAN+rVV10+SOC single point with density of states (8 atoms, 121 k-points, 968-point k-mesh for the density of states): 88 s on 16 vCPUs (AMD EPYC).", "Together these used 1.8 vCPU-hours."]}}